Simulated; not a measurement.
{"formula": "CsNa2SbO4", "space_group": "I-42m", "property": "orbital make-up of the electronic states", "method": {"name": "r²SCAN, with Löwdin's projections of the states", "program": "our DFT code", "known_error": "In our tests on 61 crystals, our DFT code and VASP agreed within 0.05 eV on a centre and 1 point on a share nine times in ten, but another choice of orbitals often changes a share by 10 to 60% of itself, and typically moves a centre by 0.1 eV, or by 0.3 for an early metal's d and 0.7 for a metal's p."}, "notes": ["Our DFT code projects the states on free atoms' orbitals, made orthogonal by Löwdin's method, and our own script averages over energy, so counts and shares are approximate.", "A shell's centre is the mean energy of the middle 80% of its filled states, over all its element's atoms, and its marks are the means around their 10% and 90% points. Its count includes its share of the bonds, so a formally empty shell has one too.", "What a shell has below the lowest energy that is counted, as in the 2s bands of N, O and F, is left out, so its count can be short.", "Energies are from the valence-band top, and states are counted down to −12 eV, or −17 for Cs 5p and Sb 5s. A shell may have gaps between its marks, so its centre is a mean and needn't be a level. Weight in a distant band can pull a mark far out, and the centre too.", "The shares of the highest filled and the lowest empty state are means over any states that are degenerate with them. Those within 0.3 eV can differ, since a flatter band nearby can outweigh that state.", "The empty d shell of Cs isn't projected on, so the other atoms' shares take in part of that weight.", "These states are calculated without spin–orbit coupling, which would split Cs 5p and Sb 5p.", "The remaining notes are on the crystal's structure and ground state.", "The gap in r²SCAN is typically 20 to 30% too narrow, by our tests."], "caution": "Some of these results are doubtful; see the notes after them.", "values": {"filled_shells": {"Cs 5p": {"electrons_per_atom": 5.9, "centre_eV": -6.0, "lower_mark_eV": -6.4, "upper_mark_eV": -4.8}, "Sb 5s": {"electrons_per_atom": 0.7, "centre_eV": -6.27, "lower_mark_eV": -6.6, "upper_mark_eV": -5.6}, "Sb 5p": {"electrons_per_atom": 1.2, "centre_eV": -2.83, "lower_mark_eV": -3.2, "upper_mark_eV": -2.4}, "O 2p": {"electrons_per_atom": 5.1, "centre_eV": -1.16, "lower_mark_eV": -3.7, "upper_mark_eV": -0.3}}, "shares_within_0.3_eV_of_the_valence_band_top_percent": {"O 2p": 95, "the rest": 5}, "shares_within_0.3_eV_of_the_conduction_band_bottom_percent": {"O 2p": 21, "Sb 5s": 11, "the rest": 68}, "shares_of_the_highest_filled_state_percent": {"O 2p": 93, "the rest": 7}, "shares_of_the_lowest_empty_state_percent": {"O 2p": 18, "Sb 5s": 9, "the rest": 72}}, "structure": {"cell": {"a": 6.032, "c": 7.985}, "sites": [["Cs", "2a", 0, 0, 0], ["Na", "4d", 0, 0.5, 0.25], ["Sb", "2b", 0, 0, 0.5], ["O", "8i", 0.1794, 0.1794, 0.3615]], "relaxed_in": "r²SCAN", "starting_structure": "a calculated one from the Alexandria database"}, "ground_state": {"method": "r²SCAN", "program": "our DFT code", "energy_above_hull_meV_per_atom": 75, "magnetic_order": "none"}, "notes_on_the_results": {"notes": ["The highest energy at which Cs 5p holds most of the states is −5.54 eV, and the next band begins 2.20 eV above that.", "The rest of the states lies in shells that aren't named, such as most elements' outer s, or in no orbital, as between the atoms. At the conduction-band bottom it is so large that the named shells are a poor description. Most metals' empty p shells aren't projected on, so their neighbours' counts and shares take in part of that weight."]}, "run_times": {"this_property": ["Our DFT code, r²SCAN single point with density of states (8 atoms, 6×6×6 k-mesh, 13×13×13 k-mesh for the density of states): 20 s on 16 vCPUs (Intel Xeon)."]}}